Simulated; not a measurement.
{"series": "Core levels of the products of the adsorption of trimethylsilyl compounds, Me3SiX, on bare θ-TaN(0001), ending in Ta", "what_changes": "the group X", "about": "These values are gathered from the members' own records, and the series may have further members that aren't given here. A pair of members is compared in the methods that have both. The methods disagree on it if two put it in opposite orders, each by more than any stated margin, and it's otherwise too close to tell if one is within that margin. Signs are counted likewise. A percentage is null where the mean size is within the margin. Agreement between methods doesn't show that they're right.", "quantities": [{"quantity": "Si 2p3/2 binding energy from the Fermi level, in eV", "methods_and_checks": ["Plane-wave PAW DFT in VASP 6.6.1, as the difference of total energies with and without a core hole, corrected on a surface for the hole's periodic images. Each functional takes the same structure, which r²SCAN+rVV10 in our DFT code relaxed, mostly from a learned potential's proposal. Each element's binding energies are tied to one measured line, so the functionals' agreement on their size shows little, and it's their changes between members that test them. The runs have a frozen core, and on our test molecules r²SCAN's 2p shifts of Al, Si, P and S were on average 6 to 7% larger than all-electron PySCF's, by up to 0.6 eV, and some metals' were off by as large a share or more. A small shift whose initial- and final-state parts nearly cancel can be off by a larger one. A member with unlike atoms of an element gives the sort that its note names. Unless the quantity names an element, that atom can be of another element from one member to the next, as the one that binds comes first. Outside metals each face has its own zero, its vacuum level, so a change of binding energy between faces includes that of their potentials, and spectra wouldn't show it as it stands. Members can differ in their site and coverage, and their own records have the known errors."], "members": [{"member": "SiMe3Cl", "note": "2p3/2 of Si in C2H6Si, bonded to 2 C, and to 3 Ta of the surface; its sort is unchecked against measurements", "r²SCAN": 99.35, "RPBE": 99.4, "PBEsol": 99.49}, {"member": "SiMe3(NMe2)", "note": "2p3/2 of Si in C4H12NSi, bonded to N and 2 C, and to 2 Ta of the surface; its sort is unchecked against measurements", "r²SCAN": 100.12, "RPBE": 100.15, "PBEsol": 100.19}], "agreement": {"margin": 0.1, "all methods": {"on_each_member's_sign": {"agree": 2, "disagree": 0}, "on_each_pair's_order": {"agree": 1, "disagree": 0}}, "RPBE against r²SCAN": {"on_each_member's_sign": {"agree": 2, "disagree": 0}, "on_each_pair's_order": {"agree": 1, "disagree": 0}, "mean_difference": 0.04, "mean_absolute_difference_as_percent_of_the_mean_size": 0.0, "mean_absolute_difference_in_changes_between_members_as_percent_of_their_mean_size": 2.6}, "PBEsol against r²SCAN": {"on_each_member's_sign": {"agree": 2, "disagree": 0}, "on_each_pair's_order": {"agree": 1, "disagree": 0}, "mean_difference": 0.105, "mean_absolute_difference_as_percent_of_the_mean_size": 0.1, "mean_absolute_difference_in_changes_between_members_as_percent_of_their_mean_size": 9.1}}}, {"quantity": "shift of the named atom's line from the free molecule's, in eV", "methods_and_checks": ["Plane-wave PAW DFT in VASP 6.6.1, as the difference of total energies with and without a core hole, corrected on a surface for the hole's periodic images. Each functional takes the same structure, which r²SCAN+rVV10 in our DFT code relaxed, mostly from a learned potential's proposal. Each element's binding energies are tied to one measured line, so the functionals' agreement on their size shows little, and it's their changes between members that test them. The runs have a frozen core, and on our test molecules r²SCAN's 2p shifts of Al, Si, P and S were on average 6 to 7% larger than all-electron PySCF's, by up to 0.6 eV, and some metals' were off by as large a share or more. A small shift whose initial- and final-state parts nearly cancel can be off by a larger one. A member with unlike atoms of an element gives the sort that its note names. Unless the quantity names an element, that atom can be of another element from one member to the next, as the one that binds comes first. Outside metals each face has its own zero, its vacuum level, so a change of binding energy between faces includes that of their potentials, and spectra wouldn't show it as it stands. Members can differ in their site and coverage, and their own records have the known errors."], "members": [{"member": "SiMe3Cl", "note": "2p3/2 of Si in C2H6Si, bonded to 2 C, and to 3 Ta of the surface; counted from free SiMe3Cl's Si bonded to 3 C and Cl; its sort is unchecked against measurements", "r²SCAN": -2.43, "RPBE": -2.47, "PBEsol": -2.25}, {"member": "SiMe3(NMe2)", "note": "2p3/2 of Si in C4H12NSi, bonded to N and 2 C, and to 2 Ta of the surface; counted from free SiMe3(NMe2)'s Si bonded to N and 3 C; its sort is unchecked against measurements", "r²SCAN": -0.59, "RPBE": -0.7, "PBEsol": -0.51}], "agreement": {"margin": 0.1, "all methods": {"on_each_member's_sign": {"agree": 2, "disagree": 0}, "on_each_pair's_order": {"agree": 1, "disagree": 0}}, "RPBE against r²SCAN": {"on_each_member's_sign": {"agree": 2, "disagree": 0}, "on_each_pair's_order": {"agree": 1, "disagree": 0}, "mean_difference": -0.075, "mean_absolute_difference_as_percent_of_the_mean_size": 5.0, "mean_absolute_difference_in_changes_between_members_as_percent_of_their_mean_size": 3.8}, "PBEsol against r²SCAN": {"on_each_member's_sign": {"agree": 2, "disagree": 0}, "on_each_pair's_order": {"agree": 1, "disagree": 0}, "mean_difference": 0.13, "mean_absolute_difference_as_percent_of_the_mean_size": 8.6, "mean_absolute_difference_in_changes_between_members_as_percent_of_their_mean_size": 5.4}}}, {"quantity": "C 1s binding energy from the Fermi level, in eV", "methods_and_checks": ["Plane-wave PAW DFT in VASP 6.6.1, as the difference of total energies with and without a core hole, corrected on a surface for the hole's periodic images. Each functional takes the same structure, which r²SCAN+rVV10 in our DFT code relaxed, mostly from a learned potential's proposal. Each element's binding energies are tied to one measured line, so the functionals' agreement on their size shows little, and it's their changes between members that test them. The runs have a frozen core, and on our test molecules r²SCAN's 2p shifts of Al, Si, P and S were on average 6 to 7% larger than all-electron PySCF's, by up to 0.6 eV, and some metals' were off by as large a share or more. A small shift whose initial- and final-state parts nearly cancel can be off by a larger one. A member with unlike atoms of an element gives the sort that its note names. Unless the quantity names an element, that atom can be of another element from one member to the next, as the one that binds comes first. Outside metals each face has its own zero, its vacuum level, so a change of binding energy between faces includes that of their potentials, and spectra wouldn't show it as it stands. Members can differ in their site and coverage, and their own records have the known errors."], "members": [{"member": "SiMe3Cl", "note": "1s of C in CH3, bonded to 3 H, and to 3 Ta of the surface; its sort is unchecked against measurements", "r²SCAN": 284.35, "RPBE": 284.4, "PBEsol": 284.46}, {"member": "SiMe3(NMe2)", "note": "1s of C in CH2, bonded to 2 H, and to 3 Ta of the surface; its sort is unchecked against measurements", "r²SCAN": 283.25, "RPBE": 283.36, "PBEsol": 283.5}], "agreement": {"margin": 0.1, "all methods": {"on_each_member's_sign": {"agree": 2, "disagree": 0}, "on_each_pair's_order": {"agree": 1, "disagree": 0}}, "RPBE against r²SCAN": {"on_each_member's_sign": {"agree": 2, "disagree": 0}, "on_each_pair's_order": {"agree": 1, "disagree": 0}, "mean_difference": 0.08, "mean_absolute_difference_as_percent_of_the_mean_size": 0.0, "mean_absolute_difference_in_changes_between_members_as_percent_of_their_mean_size": 5.5}, "PBEsol against r²SCAN": {"on_each_member's_sign": {"agree": 2, "disagree": 0}, "on_each_pair's_order": {"agree": 1, "disagree": 0}, "mean_difference": 0.18, "mean_absolute_difference_as_percent_of_the_mean_size": 0.1, "mean_absolute_difference_in_changes_between_members_as_percent_of_their_mean_size": 12.7}}}, {"quantity": "shift from the substrate's own line, of a surface atom that the species has changed, in eV", "methods_and_checks": ["Plane-wave PAW DFT in VASP 6.6.1, as the difference of total energies with and without a core hole, corrected on a surface for the hole's periodic images. Each functional takes the same structure, which r²SCAN+rVV10 in our DFT code relaxed, mostly from a learned potential's proposal. Each element's binding energies are tied to one measured line, so the functionals' agreement on their size shows little, and it's their changes between members that test them. The runs have a frozen core, and on our test molecules r²SCAN's 2p shifts of Al, Si, P and S were on average 6 to 7% larger than all-electron PySCF's, by up to 0.6 eV, and some metals' were off by as large a share or more. A small shift whose initial- and final-state parts nearly cancel can be off by a larger one. A member with unlike atoms of an element gives the sort that its note names. Unless the quantity names an element, that atom can be of another element from one member to the next, as the one that binds comes first. Outside metals each face has its own zero, its vacuum level, so a change of binding energy between faces includes that of their potentials, and spectra wouldn't show it as it stands. Members can differ in their site and coverage, and their own records have the known errors."], "members": [{"member": "SiMe3Cl", "note": "4f7/2 of surface Ta bonded to 3 N and H, and to C of the species; its sort is unchecked against measurements", "r²SCAN": -0.82, "RPBE": -0.72, "PBEsol": -0.68}, {"member": "SiMe3(NMe2)", "note": "4f7/2 of surface Ta bonded to H and 3 N, and to C of the species; its sort is unchecked against measurements", "r²SCAN": -0.7, "RPBE": -0.61, "PBEsol": -0.58}], "agreement": {"margin": 0.1, "all methods": {"on_each_member's_sign": {"agree": 2, "disagree": 0}, "on_each_pair's_order": {"agree": 0, "disagree": 0, "too_close_to_tell": 1}}, "RPBE against r²SCAN": {"on_each_member's_sign": {"agree": 2, "disagree": 0}, "on_each_pair's_order": {"agree": 1, "disagree": 0}, "mean_difference": 0.095, "mean_absolute_difference_as_percent_of_the_mean_size": 12.5, "mean_absolute_difference_in_changes_between_members_as_percent_of_their_mean_size": 8.3}, "PBEsol against r²SCAN": {"on_each_member's_sign": {"agree": 2, "disagree": 0}, "on_each_pair's_order": {"agree": 0, "disagree": 0, "too_close_to_tell": 1}, "mean_difference": 0.13, "mean_absolute_difference_as_percent_of_the_mean_size": 17.1, "mean_absolute_difference_in_changes_between_members_as_percent_of_their_mean_size": 16.7}}}]}